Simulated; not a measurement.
{"formula": "NbO2F", "space_group": "Ima2", "property": "Seebeck coefficient against doping and temperature", "of": {"carriers": "holes"}, "method": {"name": "Boltzmann equation at a constant relaxation time, on r²SCAN's bands with spin–orbit coupling", "program": "The DFT code and BoltzTraP2 26.3.1", "known_error": "In our only tests with gaps over 1 eV in r²SCAN, on three oxides and TiCoSb, whose gaps reach 2.2 eV, it fell short of all 14 measured coefficients, typically by a third."}, "notes": ["BoltzTraP2 interpolated the bands from 437 k-points that symmetry leaves distinct, and misses further points near the edges by about 1 meV.", "Each mass is that of one parabolic band with as many holes and the same conductivity or Seebeck coefficient.", "The values without an axis are for grains of all orientations side by side.", "While one sign of carrier conducts, the coefficient depends on how the relaxation time changes with energy, and not on its length. The second set of values has scattering in proportion to the density of states, which in doped crystals missed measurements by more, nearly always falling short, and sometimes had the wrong sign.", "Doping only moves the Fermi level in the static crystal's bands, which is crude at 10²¹ per cm³. Phonon drag and polarons are left out, and whether the crystal can be so doped or so heated isn't calculated.", "The remaining notes are on the crystal's structure and ground state.", "The gap in r²SCAN is typically 20 to 30% too narrow, by our tests."], "caution": "Some of these results are doubtful; see the notes after them.", "structure": {"cell": {"a": 5.625, "b": 5.569, "c": 7.643}, "sites": [["Nb", "4b", 0.25, 0.218, 0], ["O", "4a", 0, 0, 0.0402], ["O", "4b", 0.25, 0.1971, 0.7618], ["F", "4a", 0, 0, 0.4856]], "relaxed_in": "r²SCAN", "starting_structure": "a calculated one from the Alexandria database"}, "values": {"net_doping_per_cm3": [1e+18, 1e+19, 1e+20, 1e+21], "seebeck_coefficient_microvolt_per_K": {"300 K": [740, 542, 344, 151], "600 K": [806, 608, 410, 214], "900 K": [843, 644, 446, 249]}, "seebeck_coefficient_with_scattering_by_density_of_states_microvolt_per_K": {"300 K": [706, 508, 313, 133], "600 K": [782, 584, 386, 192], "900 K": [821, 623, 424, 228]}, "seebeck_coefficient_by_axis_microvolt_per_K": {"a": {"300 K": [742, 544, 346, 152], "600 K": [806, 608, 410, 213], "900 K": [840, 642, 444, 246]}, "b": {"300 K": [746, 547, 349, 156], "600 K": [810, 612, 414, 217], "900 K": [842, 644, 446, 247]}, "c": {"300 K": [735, 537, 339, 147], "600 K": [804, 605, 407, 212], "900 K": [845, 646, 448, 252]}}, "conductivity_over_relaxation_time_1e18_per_ohm_m_s": {"300 K": [0.012, 0.12, 1.1, 11], "600 K": [0.011, 0.11, 1.1, 10], "900 K": [0.0097, 0.097, 0.97, 9.5]}, "conductivity_over_relaxation_time_by_axis_1e18_per_ohm_m_s": {"a": {"300 K": [0.01, 0.1, 1.0, 9.8], "600 K": [0.0093, 0.093, 0.93, 9.0], "900 K": [0.0084, 0.084, 0.84, 8.2]}, "b": {"300 K": [0.0098, 0.099, 0.99, 9.8], "600 K": [0.0094, 0.094, 0.94, 9.3], "900 K": [0.0087, 0.087, 0.87, 8.5]}, "c": {"300 K": [0.015, 0.15, 1.5, 14], "600 K": [0.013, 0.13, 1.3, 13], "900 K": [0.012, 0.12, 1.2, 12]}}, "fermi_level_below_the_valence_band_top_eV": {"300 K": [-0.16, -0.1, -0.04, 0.04], "600 K": [-0.37, -0.25, -0.13, 0.01], "900 K": [-0.59, -0.42, -0.24, -0.05]}, "conductivity_mass_in_electron_masses": {"300 K": [2.4, 2.4, 2.5, 2.5], "600 K": [2.7, 2.7, 2.7, 2.7], "900 K": [2.9, 2.9, 2.9, 3.0]}, "seebeck_mass_in_electron_masses": {"300 K": [6.8, 6.8, 6.7, 6.2], "600 K": [5.6, 5.6, 5.6, 5.4], "900 K": [5.0, 5.0, 5.0, 4.8]}, "highest_power_factor_over_relaxation_time_1e10_W_per_m_K2_s": {"300 K": 26, "600 K": 47, "900 K": 58}, "doping_at_that_power_factor_per_cm3": {"300 K": 9e+20, "600 K": 1e+21, "900 K": 1e+21}, "seebeck_coefficient_at_that_power_factor_microvolt_per_K": {"300 K": 163, "600 K": 214, "900 K": 249}, "gap_of_these_bands_eV": 2.72}, "ground_state": {"method": "r²SCAN", "program": "dft", "energy_above_hull_meV_per_atom": 37, "magnetic_order": "none"}, "notes_on_the_results": {"notes": ["The bands have a gap of 2.72 eV, against a gap of 2.73 eV without spin–orbit coupling.", "Within 0.3 eV of their top, the valence bands have maxima at Γ (one valley) and at Γ (one valley, 0.06 eV lower).", "The highest power factor is sought among the dopings of 10¹⁷ to 10²¹ per cm³ that give the coefficient the carriers' own sign, and leave the Fermi level within 0.5 eV of the gap. At 600 and 900 K it is still rising at one of those limits.", "The remaining notes are on the crystal's structure and ground state.", "The crystal lies 37 meV per atom above another structure of this formula, one from our own calculations in space group P3_121."]}, "run_times": {"this_property": ["r²SCAN+SOC single point with band energies, 3 runs (8 atoms, 4×4×4 k-mesh): from 11 s (bands at 58 k-points) to 31 s (bands at 258 k-points) on 16 vCPUs (Intel Xeon), summing to 58 s.", "BoltzTraP2, band interpolation and Boltzmann transport (8 atoms, 18 bands, 437 irreducible k-points): 11 s on 4 vCPUs (AMD EPYC).", "BoltzTraP2, band interpolation and search for valleys (8 atoms, 18 bands, 437 irreducible k-points): 4 s on 4 vCPUs (AMD EPYC).", "Together these used 16 vCPU-minutes."]}}